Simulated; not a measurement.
{"series": "Core levels after adsorption of the compounds M(NMe2)4 on amorphous SiO₂ with 4.1 Si–CH₃ per nm²", "what_changes": "the central atom M", "about": "These values are gathered from the members' own records, and the series may have further members that aren't given here. A pair of members is compared in the methods that have both. The methods disagree on it if two put it in opposite orders, each by more than any stated margin, and it's otherwise too close to tell if one is within that margin. Signs are counted likewise. A percentage is null where the mean size is within the margin. Agreement between methods doesn't show that they're right.", "quantities": [{"quantity": "shift of the named atom's line from the free molecule's, in eV", "methods_and_checks": ["Plane-wave PAW DFT in VASP 6.6.1, as the difference of total energies with and without a core hole, corrected on a surface for the hole's periodic images. Each functional takes the same structure, which r²SCAN+rVV10 in our DFT code relaxed, mostly from a learned potential's proposal. Each element's binding energies are tied to one measured line, so the functionals' agreement on their size shows little, and it's their changes between members that test them. The runs have a frozen core, and on our test molecules r²SCAN's 2p shifts of Al, Si, P and S were on average 6 to 7% larger than all-electron PySCF's, by up to 0.6 eV, and some metals' were off by as large a share or more. A small shift whose initial- and final-state parts nearly cancel can be off by a larger one. A member with unlike atoms of an element gives the sort that its note names. Unless the quantity names an element, that atom can be of another element from one member to the next, as the one that binds comes first. Outside metals each face has its own zero, its vacuum level, so a change of binding energy between faces includes that of their potentials, and spectra wouldn't show it as it stands. Members can differ in their site and coverage, and their own records have the known errors."], "members": [{"member": "Zr(NMe2)4", "note": "3d5/2 of Zr in Zr(NMe2)4 (which has no bond to the surface), bonded to 4 N; counted from free Zr(NMe2)4's Zr bonded to 4 N; its sort is unchecked against measurements", "r²SCAN": -0.67, "HSE06": -0.67, "PBEsol": -0.7}, {"member": "Sn(NMe2)4", "note": "3d5/2 of Sn in Sn(NMe2)4 (which has no bond to the surface), bonded to 4 N; counted from free Sn(NMe2)4's Sn bonded to 4 N; its sort is unchecked against measurements", "r²SCAN": -0.58, "HSE06": -0.59, "PBEsol": -0.62}], "agreement": {"margin": 0.1, "all methods": {"on_each_member's_sign": {"agree": 2, "disagree": 0}, "on_each_pair's_order": {"agree": 0, "disagree": 0, "too_close_to_tell": 1}}, "HSE06 against r²SCAN": {"on_each_member's_sign": {"agree": 2, "disagree": 0}, "on_each_pair's_order": {"agree": 0, "disagree": 0, "too_close_to_tell": 1}, "mean_difference": -0.005, "mean_absolute_difference_as_percent_of_the_mean_size": 0.8, "mean_absolute_difference_in_changes_between_members_as_percent_of_their_mean_size": null}, "PBEsol against r²SCAN": {"on_each_member's_sign": {"agree": 2, "disagree": 0}, "on_each_pair's_order": {"agree": 0, "disagree": 0, "too_close_to_tell": 1}, "mean_difference": -0.035, "mean_absolute_difference_as_percent_of_the_mean_size": 5.6, "mean_absolute_difference_in_changes_between_members_as_percent_of_their_mean_size": null}}}, {"quantity": "N 1s binding energy from the clean face's vacuum level, in eV", "methods_and_checks": ["Plane-wave PAW DFT in VASP 6.6.1, as the difference of total energies with and without a core hole, corrected on a surface for the hole's periodic images. Each functional takes the same structure, which r²SCAN+rVV10 in our DFT code relaxed, mostly from a learned potential's proposal. Each element's binding energies are tied to one measured line, so the functionals' agreement on their size shows little, and it's their changes between members that test them. The runs have a frozen core, and on our test molecules r²SCAN's 2p shifts of Al, Si, P and S were on average 6 to 7% larger than all-electron PySCF's, by up to 0.6 eV, and some metals' were off by as large a share or more. A small shift whose initial- and final-state parts nearly cancel can be off by a larger one. A member with unlike atoms of an element gives the sort that its note names. Unless the quantity names an element, that atom can be of another element from one member to the next, as the one that binds comes first. Outside metals each face has its own zero, its vacuum level, so a change of binding energy between faces includes that of their potentials, and spectra wouldn't show it as it stands. Members can differ in their site and coverage, and their own records have the known errors."], "members": [{"member": "Zr(NMe2)4", "note": "1s of N in Zr(NMe2)4 (which has no bond to the surface), bonded to 2 C and Zr; its sort is unchecked against measurements", "r²SCAN": 402.17, "HSE06": 402.21, "PBEsol": 402.3}, {"member": "Sn(NMe2)4", "note": "1s of N in Sn(NMe2)4 (which has no bond to the surface), bonded to 2 C and Sn; its sort is unchecked against measurements", "r²SCAN": 402.77, "HSE06": 402.83, "PBEsol": 402.91}], "agreement": {"margin": 0.1, "all methods": {"on_each_member's_sign": {"agree": 2, "disagree": 0}, "on_each_pair's_order": {"agree": 1, "disagree": 0}}, "HSE06 against r²SCAN": {"on_each_member's_sign": {"agree": 2, "disagree": 0}, "on_each_pair's_order": {"agree": 1, "disagree": 0}, "mean_difference": 0.05, "mean_absolute_difference_as_percent_of_the_mean_size": 0.0, "mean_absolute_difference_in_changes_between_members_as_percent_of_their_mean_size": 3.3}, "PBEsol against r²SCAN": {"on_each_member's_sign": {"agree": 2, "disagree": 0}, "on_each_pair's_order": {"agree": 1, "disagree": 0}, "mean_difference": 0.135, "mean_absolute_difference_as_percent_of_the_mean_size": 0.0, "mean_absolute_difference_in_changes_between_members_as_percent_of_their_mean_size": 1.7}}}, {"quantity": "C 1s binding energy from the clean face's vacuum level, in eV", "methods_and_checks": ["Plane-wave PAW DFT in VASP 6.6.1, as the difference of total energies with and without a core hole, corrected on a surface for the hole's periodic images. Each functional takes the same structure, which r²SCAN+rVV10 in our DFT code relaxed, mostly from a learned potential's proposal. Each element's binding energies are tied to one measured line, so the functionals' agreement on their size shows little, and it's their changes between members that test them. The runs have a frozen core, and on our test molecules r²SCAN's 2p shifts of Al, Si, P and S were on average 6 to 7% larger than all-electron PySCF's, by up to 0.6 eV, and some metals' were off by as large a share or more. A small shift whose initial- and final-state parts nearly cancel can be off by a larger one. A member with unlike atoms of an element gives the sort that its note names. Unless the quantity names an element, that atom can be of another element from one member to the next, as the one that binds comes first. Outside metals each face has its own zero, its vacuum level, so a change of binding energy between faces includes that of their potentials, and spectra wouldn't show it as it stands. Members can differ in their site and coverage, and their own records have the known errors."], "members": [{"member": "Zr(NMe2)4", "note": "1s of C in Zr(NMe2)4 (which has no bond to the surface), bonded to 3 H and N; its sort is unchecked against measurements", "r²SCAN": 290.17, "HSE06": 290.2, "PBEsol": 290.12}, {"member": "Sn(NMe2)4", "note": "1s of C in Sn(NMe2)4 (which has no bond to the surface), bonded to 3 H and N; its sort is unchecked against measurements", "r²SCAN": 290.39, "HSE06": 290.42, "PBEsol": 290.34}], "agreement": {"margin": 0.1, "all methods": {"on_each_member's_sign": {"agree": 2, "disagree": 0}, "on_each_pair's_order": {"agree": 1, "disagree": 0}}, "HSE06 against r²SCAN": {"on_each_member's_sign": {"agree": 2, "disagree": 0}, "on_each_pair's_order": {"agree": 1, "disagree": 0}, "mean_difference": 0.03, "mean_absolute_difference_as_percent_of_the_mean_size": 0.0, "mean_absolute_difference_in_changes_between_members_as_percent_of_their_mean_size": 0.0}, "PBEsol against r²SCAN": {"on_each_member's_sign": {"agree": 2, "disagree": 0}, "on_each_pair's_order": {"agree": 1, "disagree": 0}, "mean_difference": -0.05, "mean_absolute_difference_as_percent_of_the_mean_size": 0.0, "mean_absolute_difference_in_changes_between_members_as_percent_of_their_mean_size": 0.0}}}]}